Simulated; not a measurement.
{"formula": "Li6MoN4", "space_group": "P4_2/nmc", "property": "phonon spectrum", "method": {"name": "harmonic phonons by finite displacements in r²SCAN", "program": "The DFT code for the forces and phonopy 4.13 for the interpolation, with our own scripts for the force constants and sums", "known_error": "In our tests of r²SCAN on insulators without moments, the highest optical frequency at Γ, without any longitudinal shift, was typically 1.3% from the measured one (91 crystals) and the entropy at 298 K 1.2% (62), with nine in ten within about 6 and 4%, but one soft polar mode was 30% too low."}, "notes": ["The force constants are from frozen waves at 7 distinct wavevectors, on a superlattice that is at least 16 Å across.", "The LO–TO splitting is from Born charges and ε∞ found by perturbation theory with r²SCAN.", "The sums over the modes are given whether or not the crystal survives to each temperature, and leave out anharmonicity and thermal expansion.", "An instability between the calculated wavevectors could be missed, as could a weak one to a uniform strain.", "The Debye temperature is that of a Debye spectrum with the same mean frequency, and can lie far from the usual one, which rests on the sound waves.", "The dispersion's lines are in the reciprocal axes of the conventional cell, and run from Γ up to the wave that doubles the primitive cell. A point with * is interpolated, which is least sure for the lowest branches, and can make a real mode imaginary. At ζ = 0 the longitudinal modes have their shift for that direction.", "The remaining notes are on the crystal's structure and ground state.", "The gap in r²SCAN is typically 20 to 30% too narrow, by our tests."], "structure": {"origin_choice": 2, "cell": {"a": 6.632, "c": 4.881}, "sites": [["Li", "4d", 0.25, 0.25, 0.17], ["Li", "8f", 0.5363, 0.4637, 0.25], ["Mo", "2a", 0.75, 0.25, 0.75], ["N", "8g", 0.25, 0.5086, 0.4486]], "relaxed_in": "r²SCAN", "starting_structure": "a calculated one from the Materials Project"}, "values": {"has_imaginary_modes": false, "highest_frequency_cm-1": 889, "optical_frequencies_at_gamma_cm-1": [176, 176, 183, 245, 245, 267, 268, 269, 275, 275, 284, 284, 300, 320, 320, 337, 343, 343, 358, 364, 371, 377, 381, 381, 390, 395, 395, 402, 412, 422, 422, 425, 441, 450, 459, 459, 460, 488, 488, 493, 493, 499, 511, 521, 521, 524, 533, 547, 551, 552, 557, 594, 594, 595, 595, 733, 733, 745, 745, 761, 816, 874, 885], "frequencies_at_zone_boundary_cm-1": {"X": [118, 118, 120, 120, 168, 168, 250, 250, 256, 256, 265, 265, 284, 284, 307, 307, 327, 327, 332, 332, 336, 336, 358, 358, 376, 376, 398, 398, 406, 406, 420, 420, 421, 421, 438, 438, 441, 441, 474, 474, 481, 481, 501, 501, 503, 503, 530, 530, 541, 541, 548, 548, 561, 561, 591, 591, 611, 611, 738, 738, 746, 746, 839, 839, 882, 882], "M": [132, 132, 138, 138, 193, 193, 203, 203, 226, 226, 279, 279, 281, 281, 315, 315, 327, 327, 334, 334, 366, 366, 368, 368, 383, 383, 392, 392, 398, 398, 415, 415, 418, 418, 434, 434, 474, 474, 475, 475, 479, 479, 481, 481, 484, 484, 529, 529, 539, 539, 553, 553, 556, 556, 609, 609, 623, 623, 721, 721, 739, 739, 846, 846, 883, 883], "Z": [137, 137, 154, 154, 171, 171, 224, 224, 237, 237, 296, 296, 302, 302, 319, 319, 356, 356, 362, 362, 366, 366, 366, 366, 378, 378, 389, 389, 408, 408, 408, 408, 417, 417, 446, 446, 460, 460, 461, 461, 468, 468, 471, 471, 486, 486, 488, 488, 518, 518, 552, 552, 588, 588, 597, 597, 598, 598, 724, 724, 738, 738, 817, 817, 888, 888], "R": [143, 143, 147, 147, 201, 201, 256, 256, 258, 258, 272, 272, 309, 309, 314, 314, 345, 345, 360, 360, 362, 362, 364, 364, 371, 371, 395, 395, 399, 399, 413, 413, 426, 426, 443, 443, 450, 450, 452, 452, 455, 455, 466, 466, 501, 501, 516, 516, 526, 526, 538, 538, 553, 553, 585, 585, 621, 621, 730, 730, 783, 783, 793, 793, 885, 885], "A": [173, 173, 175, 175, 175, 175, 230, 230, 286, 286, 286, 286, 289, 289, 327, 327, 331, 331, 351, 351, 351, 351, 363, 363, 374, 374, 390, 390, 407, 407, 407, 407, 441, 441, 441, 441, 444, 444, 454, 454, 477, 477, 493, 493, 493, 493, 529, 529, 529, 529, 531, 531, 532, 532, 543, 543, 632, 632, 758, 758, 786, 786, 786, 786, 884, 884]}, "dispersion_cm-1": {"(ζ, 0, 0)": {"ζ = 0": [0, 0, 0, 176, 176, 183, 245, 254, 267, 268, 269, 275, 275, 284, 285, 300, 320, 320, 337, 343, 343, 358, 364, 371, 377, 381, 381, 390, 395, 398, 402, 412, 422, 422, 425, 441, 450, 459, 460, 486, 488, 493, 493, 499, 511, 521, 521, 524, 525, 533, 547, 551, 552, 557, 594, 595, 595, 631, 733, 745, 745, 761, 816, 853, 874, 885], "ζ = 1/4*": [58, 64, 97, 160, 166, 184, 246, 256, 257, 263, 268, 272, 278, 284, 297, 309, 315, 319, 327, 337, 348, 362, 366, 368, 370, 378, 382, 388, 395, 409, 411, 418, 421, 423, 429, 439, 446, 455, 460, 485, 485, 489, 493, 497, 507, 517, 523, 529, 533, 537, 546, 550, 557, 558, 593, 593, 603, 623, 734, 743, 744, 756, 824, 849, 878, 885], "ζ = 1/2": [118, 118, 120, 120, 168, 168, 250, 250, 256, 256, 265, 265, 284, 284, 307, 307, 327, 327, 332, 332, 336, 336, 358, 358, 376, 376, 398, 398, 406, 406, 420, 420, 421, 421, 438, 438, 441, 441, 474, 474, 481, 481, 501, 501, 503, 503, 530, 530, 541, 541, 548, 548, 561, 561, 591, 591, 611, 611, 738, 738, 746, 746, 839, 839, 882, 882]}, "(ζ, ζ, 0)": {"ζ = 0": [0, 0, 0, 176, 176, 183, 245, 254, 267, 268, 269, 275, 275, 284, 285, 300, 320, 320, 337, 343, 343, 358, 364, 371, 377, 381, 381, 390, 395, 398, 402, 412, 422, 422, 425, 441, 450, 459, 460, 486, 488, 493, 493, 499, 511, 521, 521, 524, 525, 533, 547, 551, 552, 557, 594, 595, 595, 631, 733, 745, 745, 761, 816, 853, 874, 885], "ζ = 1/4*": [80, 81, 138, 158, 159, 182, 236, 239, 240, 255, 268, 277, 282, 295, 304, 307, 317, 321, 330, 337, 345, 353, 367, 371, 378, 382, 385, 395, 396, 396, 409, 419, 422, 427, 434, 440, 444, 459, 463, 479, 485, 486, 487, 493, 503, 508, 527, 530, 534, 538, 549, 550, 557, 559, 591, 607, 613, 616, 726, 737, 742, 751, 831, 850, 880, 885], "ζ = 1/2": [132, 132, 138, 138, 193, 193, 203, 203, 226, 226, 279, 279, 281, 281, 315, 315, 327, 327, 334, 334, 366, 366, 368, 368, 383, 383, 392, 392, 398, 398, 415, 415, 418, 418, 434, 434, 474, 474, 475, 475, 479, 479, 481, 481, 484, 484, 529, 529, 539, 539, 553, 553, 556, 556, 609, 609, 623, 623, 721, 721, 739, 739, 846, 846, 883, 883]}, "(0, 0, ζ)": {"ζ = 0": [0, 0, 0, 176, 176, 183, 245, 245, 268, 269, 271, 275, 275, 284, 284, 300, 320, 320, 343, 343, 344, 358, 364, 371, 381, 381, 390, 395, 395, 396, 402, 412, 422, 422, 425, 441, 450, 459, 459, 460, 488, 488, 493, 493, 499, 511, 521, 521, 524, 533, 547, 551, 557, 594, 594, 595, 595, 634, 733, 733, 745, 745, 761, 874, 882, 885], "ζ = 1/4*": [79, 79, 122, 172, 172, 179, 236, 236, 257, 257, 282, 283, 283, 302, 314, 321, 325, 325, 326, 339, 364, 364, 375, 376, 378, 378, 398, 400, 400, 407, 409, 412, 412, 424, 425, 426, 432, 459, 459, 472, 479, 479, 490, 490, 493, 494, 516, 519, 526, 528, 540, 540, 571, 593, 593, 595, 595, 622, 728, 728, 743, 743, 779, 856, 885, 887], "ζ = 1/2": [137, 137, 154, 154, 171, 171, 224, 224, 237, 237, 296, 296, 302, 302, 319, 319, 356, 356, 362, 362, 366, 366, 366, 366, 378, 378, 389, 389, 408, 408, 408, 408, 417, 417, 446, 446, 460, 460, 461, 461, 468, 468, 471, 471, 486, 486, 488, 488, 518, 518, 552, 552, 588, 588, 597, 597, 598, 598, 724, 724, 738, 738, 817, 817, 888, 888]}}, "density_of_states": {"bin_width_cm-1": 50, "percent_of_modes": [0, 1, 3, 5, 3, 8, 10, 13, 12, 12, 11, 6, 3, 0, 4, 3, 2, 3]}, "mean_frequency_cm-1": 442, "mean_frequency_by_element_cm-1": {"Li": 430, "Mo": 288, "N": 499}, "debye_temperature_of_the_mean_frequency_K": 848, "widest_gap_cm-1": 87, "branch_groups": [{"branches": 58, "range_cm-1": [0, 634], "kinetic_energy_percent": {"Li": 61, "N": 30}}, {"branches": 8, "range_cm-1": [721, 889], "kinetic_energy_percent": {"N": 84, "Mo": 10}}], "zero_point_energy_meV_per_atom": 82.2, "vibrational_free_energy_meV_per_atom": {"50 K": 82, "100 K": 82, "200 K": 77, "298 K": 67, "600 K": 3, "1000 K": -136}, "vibrational_entropy_J_per_K_mol_atoms": {"50 K": 0.3, "100 K": 1.7, "200 K": 7.1, "298 K": 13.0, "600 K": 27.1, "1000 K": 39.0}, "isochoric_heat_capacity_J_per_K_mol_atoms": {"50 K": 0.8, "100 K": 4.0, "200 K": 12.2, "298 K": 17.2, "600 K": 22.5, "1000 K": 24.0}, "isochoric_specific_heat_at_298_K_J_per_g_K": 0.977, "mean_on_site_force_constant_N_per_m": {"Li": 81, "Mo": 743, "N": 244}, "rms_displacement_along_one_axis_at_298_K_Å": {"Li": 0.099, "Mo": 0.055, "N": 0.075}, "rms_displacement_along_one_axis_at_0_K_Å": {"Li": 0.079, "Mo": 0.031, "N": 0.055}, "rms_displacement_by_axis_at_298_K_Å": {"Li": {"c": 0.1, "perpendicular to c": 0.099}, "Mo": {"c": 0.057, "perpendicular to c": 0.055}, "N": {"c": 0.076, "perpendicular to c": 0.074}}}, "ground_state": {"method": "r²SCAN", "program": "dft", "energy_above_hull_meV_per_atom": 0, "magnetic_order": "none"}, "notes_on_the_results": {"notes": ["The optical frequencies at Γ are without the shift of the longitudinal modes, which takes none above the highest.", "The zone's boundary is listed only where a wave doubles the cell. The softest mode there has 56% of its kinetic energy on Mo, 26% on N and 18% on Li, and moves the atoms mostly along c."]}, "run_times": {"this_property": ["r²SCAN single point, 13 runs (22 atoms, 64 k-points): 10 to 20 s each on 4 vCPUs (AMD EPYC), summing to 3.8 min.", "r²SCAN single point, 52 runs: from 7 s (44 atoms, 32 k-points) to 25 s (88 atoms, 16 k-points) on 16 vCPUs (AMD EPYC), summing to 12 min.", "r²SCAN DFPT permittivity and Born charges with their ground state (22 atoms, 48 k-points, further k-points of its own for the field's response): 10 s on 16 vCPUs (AMD EPYC).", "phonopy, phonon spectrum and thermal properties from given force constants (22 atoms): 5 s on 4 vCPUs (AMD EPYC).", "phonopy, phonon density of states from given force constants (22 atoms): 3 s on 4 vCPUs (AMD EPYC).", "phonopy, phonon dispersion from given force constants (22 atoms): 2 s on 4 vCPUs (AMD EPYC).", "Together these used 3.5 vCPU-hours."]}}